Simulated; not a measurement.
{"formula": "NaPuCl4", "space_group": "P4/mmm", "property": "relaxed structure and formation energy", "method": {"name": "r²SCAN+rVV10", "program": "dft", "known_error": "On compounds of Pa to Cm in our tests, with or without rVV10, it missed over 50 measured formation enthalpies by 0.07 to 0.08 eV per atom and 147 volumes by 2.2% on average."}, "notes": ["A learned potential took the relaxation's first steps, and DFT finished it. No distortion of lower symmetry was looked for, except any that an order of spins or orbitals brings, so the crystal may be unstable against one.", "The hull is built from a list of measured and predicted phases of these elements, in the same method. Most of those were relaxed by a learned potential and then loosely by DFT, which in a few left the potential's cell as it was.", "In our tests the cohesive energies of Th to Cm missed by up to 1 eV per atom.", "The density takes Pu's mass number as 244.", "The formation energy is relative to bcc Na, distorted δ-Pu (not its usual form, antiferromagnetic in r²SCAN+rVV10, unlike the real metal) and Cl₂ molecules.", "Our list of phases has no other structure of this formula, so none was compared.", "A partly filled 5f shell has several states in r²SCAN, and a calculation can end in one that is up to 0.1 eV per atom above the lowest, with another gap and another ranking of the magnetic orders.", "The moments on plutonium are the spins alone, without the orbital moment, which opposes the spin and is usually as large or larger. The real moments on plutonium, and their order, may be quite different, or they may vanish. With five 5f electrons plutonium's real moment is about 1 μB at most, and with six it is zero, so a larger spin here doesn't mean a larger real moment.", "Plutonium has no stable isotope, so this crystal is radioactive.", "Whether the band gap is direct is left open, since the calculated cell, of 12 atoms, is nearly 2 copies of a smaller one, whose bands it folds together. r²SCAN puts the filled 5f levels of plutonium too high and the empty ones too low, so the real gap may be much wider than r²SCAN's, as it was by 1.5 to 2 eV in our tests of three dioxides.", "r²SCAN+rVV10 can choose the wrong magnetic order, or give one to a crystal that really has none."], "caution": "Some of these results are doubtful; see the notes after them.", "structure": {"cell": {"a": 4.697, "c": 6.763}, "sites": [["Na", "1a", 0, 0, 0], ["Pu", "1d", 0.5, 0.5, 0.5], ["Cl", "4i", 0, 0.5, 0.2587]], "relaxed_in": "r²SCAN+rVV10", "before_relaxation": {"source": "a calculated one from the Alexandria database", "space_group": "P4/mmm", "cell": {"a": 4.733, "c": 6.891}, "sites": [["Na", "1a", 0, 0, 0], ["Pu", "1d", 0.5, 0.5, 0.5], ["Cl", "4i", 0, 0.5, 0.2636]]}}, "values": {"formation_energy_eV_per_atom": -2.355, "energy_above_hull_meV_per_atom": 37, "cohesive_energy_eV_per_atom": 4.04, "band_gap_eV": 0.64, "density_g_per_cm3": 4.55, "volume_Å3_per_atom": 24.87, "magnetic_order": "ferromagnetic", "kind_of_order_is_decided_in_this_method": false, "net_moment_μB_per_formula_unit": 5.0, "dimensions_of_bonding": 3, "is_polar": false, "nearest_neighbours_Å": {"Pu–Cl": 2.86, "Na–Cl": 2.93}, "neighbours": {"Na": "8 Cl at 2.93 Å [NaCl₈ cube]", "Pu": "8 Cl at 2.86 Å [PuCl₈ cube]", "Cl": "2 Pu at 2.86 Å and 2 Na at 2.93 Å"}, "lowest_mixture_of_other_formulas": [{"formula": "PuCl3", "space_group": "P6_3/m", "share_of_atoms": 0.667, "formation_energy_eV_per_atom": -2.514, "structure_is_from": "the Materials Project"}, {"formula": "NaCl", "space_group": "Fm-3m", "share_of_atoms": 0.333, "formation_energy_eV_per_atom": -2.147, "structure_is_from": "the Materials Project"}], "energy_above_that_mixture_meV_per_atom": 37}, "notes_on_the_results": {"notes": ["Through its 8 Cl, Na shares edges with 4 Na and 8 Pu. Through its 8 Cl, Pu shares edges with 8 Na and 4 Pu.", "The magnetic order is undecided, since the lowest states are too close to rank with confidence.", "The gap depends on the order: in r²SCAN+rVV10 and on the same k-points, another state, with opposed spins and no net moment, has a gap that is 0.18 eV wider.", "A distortion to a lower symmetry strains the crystal by up to 0.9%, which is averaged out in the structure that is given.", "A further run with spin–orbit coupling isn't counted, since we couldn't show that it has the same state of the electrons.", "The bands are those of the cell of 12 atoms that gives the energy. It is made of copies or near copies of a smaller one, of 6 atoms, but a fresh run in that ended 1.4 meV per atom higher, with a gap of 0.60 eV on its own k-mesh. Such a difference can come from another state of the electrons, from a slight distortion that is lost, or from the k-mesh.", "A further start on the same structure and k-points, with the DFT code's light search for a lower state, ended at the same energy. That search tries few states, and is no full test of this one's stability, so there may be a lower one, with other bands."]}, "run_times": {"relaxation_and_ground_state": ["The learned potential PET-OMat, first guess at the structure, which DFT may not use (6 atoms): 8 s on 4 vCPUs (AMD EPYC).", "r²SCAN+rVV10 single point, 18 runs (spin-polarised): from 23 s (6 atoms, 200 k-points, light settings) to 4.7 min (6 atoms, 576 k-points) on 4 vCPUs (Intel Xeon), summing to 21 min.", "r²SCAN+rVV10 single point, 5 runs (12 atoms, spin-polarised): from 14 s (96 k-points, light settings) to 53 s (120 k-points) on 16 vCPUs (Intel Xeon), summing to 2.4 min.", "r²SCAN+rVV10 relaxation, 5 runs (spin-polarised): from 54 s (6 atoms, 256 k-points, 6 steps) to 3.6 min (12 atoms, 120 k-points, 8 steps) on 16 vCPUs (Intel Xeon), summing to 8.4 min.", "r²SCAN+rVV10 single point with band energies, 4 runs (12 atoms, 120 k-points, spin-polarised): from 30 s (bands at 8 k-points) to 99 s (bands at 88 k-points) on 16 vCPUs (Intel Xeon), summing to 4.4 min.", "r²SCAN+rVV10 single point with band energies (6 atoms, 72 k-points, bands at 15 k-points, spin-polarised): 55 s on 4 vCPUs (Intel Xeon).", "r²SCAN+rVV10+SOC single point with band energies (6 atoms, 72 k-points, bands at 15 k-points): 56 s on 16 vCPUs (Intel Xeon).", "r²SCAN+rVV10 single point with a light search for a lower state (12 atoms, 120 k-points, spin-polarised): 49 s on 16 vCPUs (Intel Xeon).", "Together these used 6.0 vCPU-hours."]}}